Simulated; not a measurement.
{"material": "amorphous SiO₂/largely crystalline HfO₂ with an oxide layer of 50% Po and 50% Ti", "family": "dipole layers between amorphous silica and largely crystalline hafnia", "design": {"dopant": "Po", "codopant": "Ti", "share": 50}, "added_cations_1e14_per_cm2": {"Po": 3.63, "Ti": 3.63}, "method": "Learned potentials made this structure. NEP89 quenched the two films, and PET-MAD relaxed them, and then, with every mass set to 25 u, melted the middle of the stack at 5000 K, held it at 3200 K for 4.5 ps, cooled it to 1400 K in 9 ps and then to 100 K, and relaxed it. r²SCAN at 500 eV (PAW, Γ point, dipole correction) then relaxed it for up to 12 steps, towards 0.12 eV/Å. Atoms tagged 0 stayed where the potentials put them, and those tagged 2 moved as one body. The undoped stacks' and crystalline oxides' values were calculated beforehand in the DFT code, with the same PAW files. A threshold shift is the vacuum step of a blank, which is the same stack with a layer of HfO₂, less this stack's.", "check_against_measurements": "This method missed its check: for six elements, differences between mean shifts were 0.32 V off, where 0.25 was allowed and predicting no change gives 0.44. That supports a large change's direction, and not its size. The other quantities are unchecked. No measured shift was compared for Po. Measured with Ti alone, in other stacks: about +0.25 V for 1 nm of its oxide (Maeng et al., Applied Physics Letters 96, 082905, 2010).", "limits": "There is no silicon channel, gate metal or fixed charge, and the layer was put at the interface by hand. The potentials have no explicit long-range electrostatics. PET-MAD's energies favour large dipoles more than r²SCAN's do, so it probably exaggerates differences between layers. The slab's free faces can set its gap. The melt's height is fixed by an assumed volume for each oxide, which the added thickness mostly repeats.", "note": "This is one small glass. Its step scatters from glass to glass by 0.6 to 1.2 V, depending on the layer, so only the mean of many is a prediction. A state's shares are as the DFT code divides it among the atoms, and another division would give other shares.", "zero_of_the_shifts": "The blank only adds HfO₂ to HfO₂, which should shift nothing, yet its vacuum step lies 0.26 ± 0.05 V from that of the stack with no layer, for an unknown cause. So the zero of these shifts is unsure by about that much, and those from the blank were mostly more negative than the measured ones.", "threshold_shift_of_all_cells_V": {"mean": -0.823, "standard_error": 0.069, "cells": 125, "mean_from_the_stack_with_no_layer": -0.55}, "r2SCAN": {"vacuum_step_hafnia_less_silica_eV": 0.1, "slab_gap_eV": 2.978, "highest_filled_state_shares": {"O": 0.95, "Si": 0.0, "Hf": 0.05, "Ti": 0.0, "Po": 0.0}, "lowest_empty_state_shares": {"O": 0.48, "Si": 0.05, "Hf": 0.01, "Ti": 0.01, "Po": 0.45}, "threshold_shift_V": -2.006, "largest_force_left_eV_per_angstrom": 0.394, "dopants": {"Po": {"effective_coordination_number": 3.51, "oxygen_bond_angstrom": 2.066, "share_of_its_oxygens_on_Si": 0.64, "share_of_its_oxygens_on_Hf": 0.36}, "Ti": {"effective_coordination_number": 5.16, "oxygen_bond_angstrom": 1.93, "share_of_its_oxygens_on_Si": 0.26, "share_of_its_oxygens_on_Hf": 0.68}}, "Si_O_Si_bridges": 41, "oxygens_on_one_Si": 14, "O_O_bonds": 0}, "structure_from_the_learned_potentials": {"cell_angstrom": [10.5, 10.5, 29.0], "elements": "O O O O O Si O Si O O O O Si O Si O Si O Si O O O O Si O Si Si Si O Si O O O Si O Si Si O Si Si O O Si O O Si O Si O O O O O O O Si Si O O O O Si O O O O O O Si O O Si O Hf O O O O Hf Hf O O Hf O O Hf O O Hf O Hf O O O O O Hf O Hf O O O O O O O Hf O O O Hf Hf Hf O O Hf O Hf Hf O O O Hf Hf Hf O O O O O O Hf Hf Hf O O Hf O O O O O O Hf Ti O Ti O O Po O O O O Ti O O Po O Po Ti O O Po O O O O", "tags": "000101110101011001100000000101101110000000101101110011000101111110111101122221211211221121212222121122221221211221121212221111222112111211111212111111111111111111111111", "positions_angstrom": [[1.98, 3.914, 7.821], [7.871, 2.614, 7.939], [5.545, 5.747, 6.443], [5.32, 6.957, 12.221], [4.013, 0.08, 5.863], [9.964, 0.132, 10.87], [3.969, 5.235, 10.546], [0.424, 5.663, 13.692], [9.98, 6.447, 5.061], [6.83, 7.263, 18.273], [4.756, 4.007, 8.211], [5.176, 0.99, 11.685], [0.583, 4.335, 8.551], [8.928, 1.092, 10.05], [4.198, 6.749, 11.1], [0.914, 9.46, 8.8], [7.845, 2.907, 6.324], [10.046, 0.498, 12.463], [2.077, 10.5, 9.405], [8.814, 4.104, 5.803], [8.344, 1.584, 5.488], [6.611, 7.559, 8.12], [1.002, 4.284, 5.407], [5.262, 9.753, 6.479], [1.362, 9.98, 6.287], [8.335, 0.04, 6.011], [10.143, 5.045, 5.902], [0.744, 0.151, 13.562], [5.351, 8.254, 5.855], [7.752, 5.158, 13.786], [9.675, 9.066, 10.75], [2.798, 0.661, 8.114], [9.396, 5.14, 13.758], [4.673, 2.492, 11.883], [5.961, 9.368, 10.368], [9.176, 7.733, 5.7], [5.084, 4.227, 6.641], [10.095, 8.07, 6.996], [2.203, 3.553, 6.233], [0.196, 9.522, 7.352], [6.27, 3.27, 6.073], [4.989, 9.603, 8.066], [4.722, 10.066, 11.171], [9.394, 0.018, 7.266], [5.481, 3.192, 10.676], [5.136, 4.447, 9.728], [2.123, 1.965, 5.928], [2.982, 8.436, 12.986], [4.957, 2.984, 13.387], [6.516, 5.32, 9.752], [6.756, 10.362, 6.35], [8.835, 9.25, 5.082], [2.77, 7.361, 11.721], [3.309, 10.053, 10.327], [10.26, 2.956, 8.723], [2.582, 0.539, 6.515], [6.294, 7.138, 6.573], [4.431, 7.496, 9.651], [7.734, 7.048, 5.892], [6.861, 1.909, 18.637], [8.431, 3.639, 10.358], [7.756, 5.053, 10.764], [7.058, 6.524, 14.332], [1.439, 4.534, 13.069], [1.0, 0.746, 10.41], [10.331, 5.324, 7.504], [7.267, 4.86, 12.285], [0.772, 5.018, 10.007], [8.811, 2.52, 9.264], [4.293, 9.32, 12.534], [3.7, 4.014, 5.825], [5.581, 8.46, 9.058], [8.447, 8.603, 16.286], [1.738, 7.298, 22.411], [5.236, 0.615, 23.939], [10.488, 0.929, 22.112], [5.235, 3.422, 23.877], [1.816, 2.298, 20.268], [8.739, 2.048, 22.406], [1.64, 4.466, 16.337], [0.141, 2.148, 18.354], [1.736, 0.616, 23.934], [3.485, 3.598, 19.776], [1.102, 6.002, 15.124], [5.24, 8.676, 23.885], [5.239, 7.3, 22.415], [5.337, 1.138, 16.118], [1.705, 7.522, 20.34], [3.489, 9.964, 23.51], [1.752, 4.887, 20.202], [10.49, 9.966, 23.508], [5.172, 7.478, 20.214], [3.488, 0.93, 22.119], [8.739, 5.863, 23.936], [5.234, 5.862, 23.939], [6.992, 8.708, 21.934], [10.336, 8.817, 19.789], [10.488, 6.182, 22.117], [8.787, 1.227, 18.23], [5.867, 8.123, 15.867], [1.737, 5.862, 23.932], [3.488, 6.183, 22.116], [1.734, 3.423, 23.872], [6.988, 6.183, 22.123], [0.055, 3.48, 15.777], [3.482, 3.452, 21.921], [10.486, 4.712, 23.501], [5.213, 10.0, 20.112], [10.488, 8.703, 21.93], [0.166, 10.346, 15.006], [1.775, 0.959, 18.701], [3.484, 4.712, 23.503], [5.237, 2.048, 22.41], [0.344, 7.545, 18.268], [8.835, 2.274, 20.267], [6.989, 9.966, 23.515], [5.023, 2.235, 20.304], [1.737, 2.047, 22.403], [4.996, 6.258, 18.447], [1.741, 8.674, 23.88], [8.737, 3.424, 23.875], [10.483, 3.454, 21.918], [10.419, 3.755, 19.751], [5.112, 0.892, 18.647], [6.84, 10.065, 15.938], [7.507, 3.913, 14.834], [6.986, 3.457, 21.924], [6.988, 0.933, 22.125], [8.74, 8.675, 23.888], [8.774, 4.822, 19.999], [3.423, 2.228, 18.272], [6.986, 4.713, 23.508], [7.238, 3.604, 19.784], [3.429, 8.884, 19.829], [0.149, 10.117, 17.81], [8.743, 0.616, 23.936], [6.967, 8.774, 19.691], [1.586, 10.038, 20.079], [3.29, 7.412, 18.398], [0.594, 4.928, 18.019], [6.412, 9.89, 17.929], [3.497, 8.706, 21.929], [1.618, 1.55, 13.51], [8.739, 7.302, 22.416], [8.885, 4.075, 16.218], [8.733, 5.847, 16.413], [7.12, 6.799, 16.441], [3.379, 10.211, 18.265], [8.274, 0.86, 16.368], [5.108, 3.079, 15.453], [5.838, 5.51, 16.746], [3.117, 3.368, 15.568], [8.662, 10.058, 19.459], [3.103, 2.653, 11.404], [1.757, 6.239, 18.902], [3.646, 7.807, 14.295], [8.708, 7.705, 20.33], [10.468, 8.666, 16.339], [3.158, 5.004, 18.052], [0.129, 7.111, 10.668], [5.61, 7.971, 13.939], [0.297, 6.964, 12.698], [8.446, 3.452, 17.819], [1.2, 2.844, 11.971], [5.381, 4.672, 19.585], [8.754, 6.338, 10.641], [1.68, 9.403, 13.056], [6.516, 9.506, 13.96]]}, "structure_after_r2SCAN": {"cell_angstrom": [10.5, 10.5, 29.0], "elements": "O O O O O Si O Si O O O O Si O Si O Si O Si O O O O Si O Si Si Si O Si O O O Si O Si Si O Si Si O O Si O O Si O Si O O O O O O O Si Si O O O O Si O O O O O O Si O O Si O Hf O O O O Hf Hf O O Hf O O Hf O O Hf O Hf O O O O O Hf O Hf O O O O O O O Hf O O O Hf Hf Hf O O Hf O Hf Hf O O O Hf Hf Hf O O O O O O Hf Hf Hf O O Hf O O O O O O Hf Ti O Ti O O Po O O O O Ti O O Po O Po Ti O O Po O O O O", "tags": "000101110101011001100000000101101110000000101101110011000101111110111101122221211211221121212222121122221221211221121212221111222112111211111212111111111111111111111111", "positions_angstrom": [[1.98, 3.914, 7.821], [7.871, 2.614, 7.939], [5.545, 5.747, 6.443], [5.022, 6.815, 12.012], [4.013, 0.08, 5.863], [9.879, 0.07, 10.783], [3.756, 5.124, 10.386], [0.17, 5.545, 13.845], [9.98, 6.447, 5.061], [5.769, 7.259, 18.099], [4.756, 4.007, 8.211], [5.07, 0.85, 11.806], [0.583, 4.335, 8.551], [8.883, 1.044, 9.943], [3.948, 6.661, 10.851], [0.914, 9.46, 8.8], [7.845, 2.907, 6.324], [9.865, 0.485, 12.368], [2.042, 10.51, 9.4], [8.814, 4.104, 5.803], [8.344, 1.584, 5.488], [6.611, 7.559, 8.12], [1.002, 4.284, 5.407], [5.262, 9.753, 6.479], [1.362, 9.98, 6.287], [8.335, 0.04, 6.011], [10.143, 5.045, 5.902], [0.414, -0.086, 13.538], [5.351, 8.254, 5.855], [7.453, 5.07, 13.874], [9.618, 9.011, 10.664], [2.798, 0.661, 8.114], [9.052, 5.454, 13.901], [4.577, 2.372, 11.985], [5.813, 9.205, 10.434], [9.176, 7.733, 5.7], [5.084, 4.227, 6.641], [10.095, 8.07, 6.996], [2.203, 3.553, 6.233], [0.196, 9.522, 7.352], [6.27, 3.27, 6.073], [4.989, 9.603, 8.066], [4.6, 9.951, 11.24], [9.394, 0.018, 7.266], [5.266, 3.048, 10.68], [5.028, 4.338, 9.758], [2.123, 1.965, 5.928], [2.602, 8.258, 12.761], [4.987, 2.913, 13.425], [6.405, 5.207, 9.843], [6.756, 10.362, 6.35], [8.835, 9.25, 5.082], [2.505, 7.345, 11.348], [3.262, 10.046, 10.301], [10.26, 2.956, 8.723], [2.582, 0.539, 6.515], [6.294, 7.138, 6.573], [4.305, 7.397, 9.426], [7.734, 7.048, 5.892], [5.602, 2.196, 18.074], [8.393, 3.57, 10.388], [7.645, 4.936, 10.852], [6.477, 6.316, 14.31], [1.0, 4.268, 13.239], [0.935, 0.726, 10.396], [10.331, 5.324, 7.504], [7.133, 4.674, 12.342], [0.732, 5.051, 9.983], [8.806, 2.51, 9.252], [3.968, 9.156, 12.499], [3.7, 4.014, 5.825], [5.506, 8.407, 9.037], [7.577, 8.473, 16.256], [0.625, 7.101, 22.133], [4.122, 0.418, 23.66], [9.374, 0.732, 21.834], [4.121, 3.225, 23.598], [0.707, 2.119, 19.983], [7.625, 1.851, 22.128], [1.284, 3.919, 16.264], [-1.07, 1.72, 18.216], [0.622, 0.418, 23.655], [2.365, 3.418, 19.527], [0.806, 5.715, 15.319], [4.126, 8.478, 23.606], [4.125, 7.102, 22.137], [4.486, 0.876, 15.865], [0.651, 7.329, 20.05], [2.375, 9.767, 23.232], [0.63, 4.703, 19.906], [9.376, 9.769, 23.23], [4.08, 7.323, 19.979], [2.374, 0.733, 21.84], [7.625, 5.666, 23.658], [4.12, 5.665, 23.66], [5.878, 8.51, 21.655], [9.33, 8.604, 19.537], [9.374, 5.985, 21.838], [7.456, 1.095, 18.026], [5.103, 7.972, 15.68], [0.623, 5.665, 23.653], [2.374, 5.985, 21.838], [0.621, 3.225, 23.593], [5.874, 5.986, 21.845], [-0.412, 3.184, 15.574], [2.368, 3.255, 21.643], [9.372, 4.514, 23.222], [4.19, 9.836, 19.727], [9.374, 8.505, 21.652], [-0.296, 9.888, 14.834], [0.652, 0.737, 18.414], [2.37, 4.515, 23.224], [4.123, 1.851, 22.131], [-0.732, 7.182, 18.036], [7.555, 2.112, 19.992], [5.876, 9.768, 23.236], [3.82, 1.982, 19.94], [0.623, 1.85, 22.124], [3.994, 6.14, 18.268], [0.627, 8.476, 23.602], [7.623, 3.227, 23.596], [9.369, 3.256, 21.639], [9.311, 3.482, 19.46], [4.046, 0.774, 18.28], [6.053, 9.919, 15.698], [7.303, 3.841, 14.906], [5.872, 3.259, 21.645], [5.874, 0.736, 21.846], [7.626, 8.477, 23.61], [7.756, 4.706, 19.817], [2.117, 2.218, 17.821], [5.872, 4.516, 23.229], [6.173, 3.614, 19.564], [2.402, 8.741, 19.56], [-0.656, 9.681, 17.56], [7.629, 0.419, 23.657], [6.016, 8.707, 19.499], [0.58, 9.854, 19.844], [2.251, 7.274, 18.122], [-0.374, 4.528, 17.688], [5.756, 10.078, 17.809], [2.383, 8.509, 21.65], [1.331, 1.293, 13.71], [7.625, 7.104, 22.138], [8.64, 4.096, 16.388], [8.046, 5.872, 16.445], [6.36, 6.643, 16.386], [2.367, 10.117, 17.984], [7.38, 0.812, 16.064], [4.929, 2.901, 15.506], [5.115, 5.29, 16.706], [2.99, 3.396, 15.378], [7.759, 9.931, 19.287], [2.964, 2.526, 11.694], [0.705, 6.055, 18.629], [3.161, 7.438, 13.994], [7.656, 7.541, 20.05], [9.566, 8.273, 16.155], [2.216, 4.87, 17.896], [0.011, 6.983, 10.75], [5.143, 7.726, 13.772], [0.362, 6.781, 12.769], [7.705, 3.342, 17.708], [1.041, 2.579, 12.183], [4.282, 4.56, 19.451], [8.639, 6.222, 10.789], [1.36, 9.289, 12.811], [6.134, 9.221, 13.778]]}, "run_times": ["melt and quench of 2 cells with the learned potential PET-MAD, 64 runs (168 atoms): 2,137 to 4,847 s each on 4 vCPUs (AMD EPYC, Intel Xeon).", "r²SCAN relaxation, 127 runs (168 atoms): 443 to 2,405 s each on 16 vCPUs (AMD EPYC, Intel Xeon).", "HSE06 single point, 4 runs (168 atoms): 873 to 1,854 s each on 16 vCPUs (AMD EPYC, Intel Xeon)."]}